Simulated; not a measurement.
{"formula": "Y3HfZr2N6", "space_group": "C2/m", "property": "electric field gradients and quadrupole couplings", "method": {"name": "r²SCAN", "program": "dft", "known_error": "In our tests on 74 crystals, 83 quadrupole couplings of various elements lay typically 10% from the measured ones, and within 25% four times in five, though small ones can be far off."}, "notes": ["The gradients are for atoms at rest. Vzz is the tensor's principal value of largest size. A coupling is the size of eQVzz/h, for the isotope's tabulated quadrupole moment Q (Stone, IAEA, INDC(NDS)-0833, 2021). A site's number counts its element's sites in the structure's order.", "Spin–orbit coupling is left out, which can move the gradients at and beside Hf. In our tests it moved some heavy elements' by next to nothing, and Bi's in Bi₂Se₃ by over half."], "caution": "Some of these results are doubtful; see the notes after them.", "structure": {"cell": {"a": 5.745, "b": 9.95, "c": 5.807, "beta": 109.26}, "sites": [["Y", "2a", 0, 0, 0], ["Y", "4g", 0, 0.3329, 0], ["Hf", "2d", 0, 0.5, 0.5], ["Zr", "4h", 0, 0.1664, 0.5], ["N", "4i", 0.2474, 0, 0.7293], ["N", "8j", 0.2409, 0.3355, 0.7291]], "relaxed_in": "r²SCAN", "starting_structure": "a calculated one from the Alexandria database"}, "values": {"sites": {"Y1": {"Vzz_1e21_V_per_m2": -3.2, "asymmetry": 0.4}, "Y2": {"Vzz_1e21_V_per_m2": -2.93, "asymmetry": 0.11}, "Hf": {"Vzz_1e21_V_per_m2": 1.91, "asymmetry": 0.07, "isotope": "177Hf", "quadrupole_coupling_size_MHz": 156, "highest_NQR_line_MHz": 33.4}, "Zr": {"Vzz_1e21_V_per_m2": 1.23, "asymmetry": 0.01, "isotope": "91Zr", "quadrupole_coupling_size_MHz": 5.22, "highest_NQR_line_MHz": 1.56}, "N1": {"Vzz_1e21_V_per_m2": -0.2, "asymmetry": 0.72, "Vzz_axis": "at 76° to its shortest bond (to Hf)", "isotope": "14N", "quadrupole_coupling_size_MHz": 0.099, "highest_NQR_line_MHz": 0.092}, "N2": {"Vzz_1e21_V_per_m2": -0.16, "asymmetry": 0.79, "Vzz_axis": "at 78° to its shortest bond (to Hf)", "isotope": "14N", "quadrupole_coupling_size_MHz": 0.077, "highest_NQR_line_MHz": 0.073}}}, "ground_state": {"method": "r²SCAN", "program": "dft", "energy_above_hull_meV_per_atom": 0, "magnetic_order": "none"}, "notes_on_the_results": {"notes": ["At N2, a coarser mesh of k-points changes the gradient by 5%.", "By Löwdin's projections, N1's p orbital along the axis of Vzz holds 1.42 electrons, and the two across it 1.42 each on average; N2's p orbital along the axis of Vzz holds 1.42 electrons, and the two across it 1.42 each on average. These counts move charge from anions to cations, so they compare only between sites with like neighbours, and to about 0.03 electron. In our tests an imbalance of under 0.2 electron followed the gradient poorly.", "At Y1, Y2, Hf and Zr, a coarser mesh of k-points may change the gradient by up to a quarter, or by 0.04 × 10²¹ V/m² where it is small."]}, "run_times": {"this_property": ["r²SCAN single point with electric field gradients, 2 runs (12 atoms): 11 s (576 k-points) and 20 s (11×11×11 k-mesh) on 16 vCPUs (AMD EPYC).", "r²SCAN single point (12 atoms, 576 k-points): 11 s on 16 vCPUs (AMD EPYC).", "Together these used 11 vCPU-minutes."]}}